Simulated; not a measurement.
{"formula": "LaRuBN", "space_group": "P4/nmm", "property": "magnetic ground state among collinear orders", "method": {"name": "r²SCAN", "program": "dft", "known_error": "On metals with no moment on V to Ni or in an f shell in our tests, it told rightly whether a magnet has a net moment or is an antiferromagnet in 4 of 7, gave moments to 7 of 18 that have no magnetic order, and made weak magnets' moments several times too large. Its competing phases and elements may have used any of our builds. Put on one zero, their energies agreed within 0.13 meV per atom in nine of ten, but about one magnetic run in fifty ended in another state."}, "notes": ["The moments are spins alone, and a site's is that within a sphere whose radius is about 0.4 of its atom's shortest bond."], "caution": "Some of these results are doubtful; see the notes after them.", "values": {"magnetic_order": "antiferromagnetic", "kind_of_order_is_decided_in_this_method": false, "net_moment_μB_per_formula_unit": 0.0, "site_moments_μB": {"Ru": [0.18, -0.18]}, "list_of_orders": [{"order": "the ground state's order (spins opposed in all of the Ru–Ru pairs at 7.85 Å)", "energy_meV_per_magnetic_atom": -2.1}, {"order": "no moments", "energy_meV_per_magnetic_atom": 0}]}, "structure": {"origin_choice": 2, "cell": {"a": 3.774, "c": 7.87}, "sites": [["La", "2c", 0.25, 0.25, 0.3297], ["Ru", "2a", 0.75, 0.25, 0], ["B", "2c", 0.25, 0.25, 0.8407], ["N", "2c", 0.25, 0.25, 0.6534]], "relaxed_in": "r²SCAN", "starting_structure": "a calculated one, made by putting other elements into a structure from the Materials Project or the Crystallography Open Database and relaxing it with the learned potential PET-OMat"}, "ground_state": {"method": "r²SCAN", "program": "dft", "energy_above_hull_meV_per_atom": 15}, "notes_on_the_results": {"notes": ["By their coarse meshes of k-points, the list's energies can be several meV off.", "The magnetic order is undecided, since the lowest states are too close to rank with confidence. The values are for one of them. Spins are parallel out to 7.55 Å, and opposed in all of the Ru–Ru pairs at 7.87 Å and in none at 8.01 Å. The spins form alternating (001) layers, 7.9 Å apart. Only some starts reach its moments, and DFT often gives such a metal moments that the real one lacks, so this one's may not be real.", "This is the lowest state found from ten collinear starts. The list's distances and energies, per Ru, are from rougher runs with fewer k-points, on the structure relaxed from parallel spins. With the two compared states relaxed and with the full k-points, this state lies 1.2 meV per Ru below parallel spins."]}}